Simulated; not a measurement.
{"formula": "Ti3Sn7O20", "space_group": "Cmmm", "property": "point defect", "of": {"defect": "Ti vacancy", "site": ["Ti", "2a", 0, 0, 0]}, "method": {"name": "r²SCAN supercell at one k-point, searched from several starting structures in PBEsol, corrected for its size, and set against HSE06's band edges", "program": "VASP 6.6.1, with our DFT code for the band edges and the permittivity, our DFT code for the search for higher spins, and pydefect 0.10.1 for the correction", "known_error": "This sort of defect wasn't checked systematically, but donors' levels deeper than 0.1 eV were 0.4 eV from measured ones on average, and anion vacancies' 0.6 eV, and localised holes were up to 0.8 eV too deep; formation energies were 0.5 eV off for Schottky and Frenkel pairs, nearly all in halides, and a like calculation of neutral oxygen vacancies was 0.8 eV off."}, "notes": ["At a charge of −2 or above, the vacancy's holes can bond the anions around it in many ways. So further starting structures brought those anions together, or moved one towards the empty site. The most promising new structures, if any, were also relaxed in r²SCAN, and count where it finds them clearly lower. A still lower one isn't ruled out.", "O₂ is taken as no richer than at 1000 K and 1 bar, and all else is at 0 K.", "The remaining notes are on the crystal's structure and ground state.", "The gap in r²SCAN is typically 20 to 30% too narrow, by our tests."], "values": {"host_band_gap_eV": 3.7, "stable_charges": null, "transition_levels": [{"charges": "+2/+1", "above_valence_band_eV": null, "below_conduction_band_eV": null}, {"charges": "+1/0", "above_valence_band_eV": null, "below_conduction_band_eV": null}, {"charges": "0/-3", "above_valence_band_eV": 1.64, "below_conduction_band_eV": 2.07}, {"charges": "-3/-4", "above_valence_band_eV": null, "below_conduction_band_eV": null}], "formation_energy_with_fermi_level_at_valence_band_top_eV": {"+2": null, "+1": null, "0": null, "-1": null, "-3": null, "-4": null}, "formation_energy_with_fermi_level_in_mid_gap_eV": null, "growth_for_these_energies": {"favours_the_defect": "most", "chemical_potentials_from_elements_at_0_K_eV": {"Ti": -7.78}, "in_equilibrium_with": ["the phases into which the crystal would decompose, in its place", "O₂ gas at 1000 K and 1 bar", "solid TiO₂ from the Materials Project"]}, "opposite_growth": {"chemical_potentials_from_elements_at_0_K_eV": {"Ti": -4.37}, "in_equilibrium_with": ["the phases into which the crystal would decompose, in its place", "elemental Sn", "solid SnO₂ from the Materials Project", "solid TiO₂ from the Materials Project"], "adds_to_formation_energy_eV": 3.41}, "unpaired_electrons": {"+2": null, "+1": null, "0": null, "-3": null, "-4": null}}, "structure": {"cell": {"a": 6.657, "b": 6.662, "c": 15.678}, "sites": [["Ti", "2a", 0, 0, 0], ["Ti", "4l", 0, 0.5, 0.2995], ["Sn", "2c", 0.5, 0, 0.5], ["Sn", "4k", 0, 0, 0.1993], ["Sn", "4k", 0, 0, 0.3975], ["Sn", "4l", 0, 0.5, 0.0995], ["O", "4h", 0.1942, 0, 0.5], ["O", "4i", 0, 0.2972, 0], ["O", "8n", 0, 0.3088, 0.2032], ["O", "8n", 0, 0.3092, 0.3955], ["O", "8o", 0.1912, 0, 0.0959], ["O", "8o", 0.2029, 0, 0.2987]], "relaxed_in": "r²SCAN", "starting_structure": "a calculated one from the Materials Project"}, "ground_state": {"method": "r²SCAN", "program": "our DFT code", "energy_above_hull_meV_per_atom": 30, "magnetic_order": "none"}, "notes_on_the_results": {"notes": ["Charges from +2 to −4 were calculated, in a supercell of 120 atoms whose images lie 9.4 Å apart. There, at one mean-value k-point, away from Γ, VASP relaxed 50 defect structures with PBEsol, and then, with r²SCAN, the best at each charge that the defect held. A relaxation stops, often at its first step in the second functional, once it is predicted to gain under 4 meV more in the first or 8 meV in the second, and that gain is counted. One that runs out of steps may have up to 50 meV left. The size correction (after Kumagai and Oba) uses a static permittivity of 20 to 23 by axis. Of two sites it is on the one that is lowest at a charge of −4, by 0.19 eV in PBEsol. Its other charges were started only there, and on another site its levels may differ.", "Aligned by the mean electrostatic potential, HSE06's valence-band top lies 0.82 eV below r²SCAN's, and its conduction-band bottom 0.52 eV above r²SCAN's, whose gap is 2.37 eV with the supercell's settings. These values leave out spin–orbit coupling, which hardly changes the ground state's gap. Unless it is said below, a deep level stays put while those edges move, so its depth changes by that edge's shift.", "The level (0/−3) takes more than one electron at once, but the energy at a charge of −2 isn't settled, so a negative U isn't shown. At the level (−3/−4) the hole is localised on a single O (one with 2 Sn neighbours). Its energy is taken from the orbital that it empties, in the distorted cell with that orbital filled, since r²SCAN would spread it out, and moves with the valence-band top from r²SCAN to HSE06.", "At a charge of −4, its 6 nearest O (at first 1.97 Å away) move about 0.15 Å outwards. At a charge of 0, one O atom nearby moves 1.9 Å, into the empty site, and then has 2 O at 1.45 to 1.51 Å. At a charge of +1, with one unpaired electron and 77% of the atoms' spin on four O, one O atom nearby moves 1.9 Å, into the empty site, and then has 2 O at 1.41 Å. At a charge of +2, with two unpaired electrons and 54% of the atoms' spin on two O, one O atom nearby moves 1.6 Å towards the site, and then has 2 O at 1.37 Å. At a charge of −3 the defect has the localised hole. 81% of its orbital is on one O. The O's 2 bonds to Sn, of 1.96 Å, lengthen by 0.11 Å.", "These energies put the crystal 30 meV per atom above its competing phases of other formulas, which is within the functional's error, so it is taken as level with them, which narrows the chemical potentials' range or fixes them.", "Where a closed shell's last filled and first empty orbitals lay close in energy and were at least partly localised, our DFT code relaxed it in r²SCAN both without spin and as a triplet. For the charge of +2, where they lay 0.23 eV apart, the triplet was then relaxed in VASP too, and there it lies 0.39 eV lower than the closed shell, and so takes its place. No state with opposed spins and no net moment was sought.", "This method gives each carrier all of its band edge's move from r²SCAN to HSE06, or none of it, though a carrier may really take a part. Carriers that several atoms near the defect share are given none, which may leave the calculated state too low at a charge of +2, +1 and −2. So the energy at a charge of +2, +1 or −2 turns on that, and isn't settled. That leaves the list of stable charges and the levels (+2/+1) and (+1/0) unsettled.", "With the Fermi level at the conduction-band bottom, Sn on Ti's site and a distant vacancy of Sn together seem to cost less, so there this vacancy may turn into such a pair. By this method a hole also traps itself in the perfect crystal, by 0.29 eV, so no more than the rest of its depth binds it to the defect.", "These numbers aren't settled, and are only for information. The charges that came out stable are +2, +1, 0, −3 and −4. Counted from the valence-band top, the runs put the level (+2/+1) at 0.61 eV and the level (+1/0) at 1.25 eV.", "The size correction reaches 1.7 eV, so the energy at a charge of −4 is less sure. Each charge's spin was chosen at a k-point that splits degenerate levels, and in PBEsol unless another came close there or a triplet was run as above, so a higher one may be the true one. Only the nearest neighbours are listed, so longer bonds may be left out. In such a compound of Ti, HSE06's gap may be too wide as well as too narrow, and the levels' depths err with it. The edges' error also passes into the formation energies of charged states, and of those with a shallow or localised carrier.", "Separate calculations, on this crystal or similar ones, suggest that, at a charge of +2, +1, 0, −1, −2, −3 or −4, the vacancy may have a lower structure than this search found. So the values that this is estimated to change most aren't given, and others may be off by some tenths of an eV. The other values and notes are for the structures that were found, which may persist behind a barrier that wasn't calculated."]}, "run_times": {"this_property": ["Our DFT code, r²SCAN single point (30 atoms, 32 k-points): 15 s on 4 vCPUs (Intel Xeon 6975P-C).", "Our DFT code, HSE06 single point with band energies (30 atoms, 36 k-points, bands at 2 k-points): 78 s on 16 vCPUs (AMD EPYC 9R45).", "Our DFT code, r²SCAN single point with band energies (30 atoms, 50 k-points, bands at 4 k-points): 11 s on 4 vCPUs (AMD EPYC 9R45).", "Our DFT code, r²SCAN DFPT Γ-point phonons, permittivity and Born charges with their ground state (30 atoms, 50 k-points, further k-points of its own for the field's response): 5.3 min on 4 vCPUs (AMD EPYC 9R45).", "pydefect, finite-size charge corrections, 51 runs: 2 to 8 s each on 4 vCPUs, summing to 2.5 min.", "Our DFT code, r²SCAN relaxation of a supercell's atoms, to compare its spins, 2 runs (119 atoms, 1 k-point): 6.3 min (3 steps) and 16 min (spin-polarised, 12 steps) on 4 vCPUs (Intel Xeon).", "Its runs, timed or not, include those on the perfect crystal, and any on an element, but not those behind its hull of competing phases."]}}